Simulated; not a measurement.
{"series": "A free film of polar orthorhombic (Pca2₁) ZrO2 with (111) faces, at its crystal's own lattice, with 4 × (O replaced by 2 F) on each face of the cell", "what_changes": "the thickness", "about": "These values are gathered from the members' own records, and the series may have further members that aren't given here. A pair of members is compared in the methods that have both. The methods disagree on it if two put it in opposite orders, each by more than any stated margin, and it's otherwise too close to tell if one is within that margin. Signs are counted likewise. A percentage is null where the mean size is within the margin. Agreement between methods doesn't show that they're right.", "quantities": [{"quantity": "the film's energy over the compound's usual crystal, against free HF and H2O at 0 K, in meV per cation", "methods_and_checks": ["Single points, in VASP unless another code is named, on r²SCAN+rVV10 structures that the learned potential PET-MAD searched, at 0 K with static nuclei. One-shot HSE06 is HSE06's energy and levels on r²SCAN+rVV10's orbitals, without self-consistency. It hasn't been checked against measurements. A search with twice the effort, from another seed, found a lower form, by over 0.02 J/m², in 3 of 34 films with an ending or moved ions that keep their phase. The largest gain was 0.09 J/m², or 8% of their mean surface energy. The records give the forms so found, but a film with no such start may have missed as much."], "members": [{"member": "2 layers", "note": "It narrowly fails our marks, and is counted as having left its phase, though it may only be a distorted form of that.", "r²SCAN+rVV10": -767.2, "r²SCAN": -838.2, "PBEsol": -665.6, "LDA": -800.2, "one-shot HSE06": -687.7, "HSE06": -692.9}, {"member": "3 layers", "note": "A film that we count as having left this phase is 0.15 J/m² lower in r²SCAN+rVV10. Its faces have over 11 μC/cm² of uncancelled charge. Any faces with which it leaves its phase are passed over, so its faces needn't be those that it has at other thicknesses. The lowest form with which it passes our marks differs from those of the like films of HfO2 and Hf0.5Zr0.5O2.", "r²SCAN+rVV10": -431.5, "r²SCAN": -476.4, "PBEsol": -361.5, "LDA": -464.6, "one-shot HSE06": -362.0, "HSE06": -366.4}, {"member": "5 layers", "note": "Its faces have over 11 μC/cm² of uncancelled charge.", "r²SCAN+rVV10": -263.7, "r²SCAN": -297.2, "PBEsol": -224.3, "LDA": -268.9, "one-shot HSE06": -242.5}, {"member": "8 layers", "note": "A film that we count as having left this phase is 0.03 J/m² lower in r²SCAN+rVV10. Its faces have over 11 μC/cm² of uncancelled charge.", "r²SCAN+rVV10": -135.5, "r²SCAN": -152.1, "PBEsol": -105.4, "LDA": -137.2, "one-shot HSE06": -114.6}], "agreement": {"margin": 3.0, "all methods": {"on_each_member's_sign": {"agree": 4, "disagree": 0}, "on_each_pair's_order": {"agree": 6, "disagree": 0}}, "r²SCAN against r²SCAN+rVV10": {"on_each_member's_sign": {"agree": 4, "disagree": 0}, "on_each_pair's_order": {"agree": 6, "disagree": 0}, "mean_difference": -41.5, "mean_absolute_difference_as_percent_of_the_mean_size": 10.4, "mean_absolute_difference_in_changes_between_members_as_percent_of_their_mean_size": 8.5}, "PBEsol against r²SCAN+rVV10": {"on_each_member's_sign": {"agree": 4, "disagree": 0}, "on_each_pair's_order": {"agree": 6, "disagree": 0}, "mean_difference": 60.3, "mean_absolute_difference_as_percent_of_the_mean_size": 15.1, "mean_absolute_difference_in_changes_between_members_as_percent_of_their_mean_size": 11.9}, "LDA against r²SCAN+rVV10": {"on_each_member's_sign": {"agree": 4, "disagree": 0}, "on_each_pair's_order": {"agree": 6, "disagree": 0}, "mean_difference": -18.2, "mean_absolute_difference_as_percent_of_the_mean_size": 4.6, "mean_absolute_difference_in_changes_between_members_as_percent_of_their_mean_size": 5.9}, "one-shot HSE06 against r²SCAN+rVV10": {"on_each_member's_sign": {"agree": 4, "disagree": 0}, "on_each_pair's_order": {"agree": 6, "disagree": 0}, "mean_difference": 47.8, "mean_absolute_difference_as_percent_of_the_mean_size": 12.0, "mean_absolute_difference_in_changes_between_members_as_percent_of_their_mean_size": 10.9}, "HSE06 against r²SCAN+rVV10": {"on_each_member's_sign": {"agree": 2, "disagree": 0}, "on_each_pair's_order": {"agree": 1, "disagree": 0}, "mean_difference": 69.7, "mean_absolute_difference_as_percent_of_the_mean_size": 11.6, "mean_absolute_difference_in_changes_between_members_as_percent_of_their_mean_size": 2.7}}}, {"quantity": "the film's gap, in eV", "methods_and_checks": ["Single points, in VASP unless another code is named, on r²SCAN+rVV10 structures that the learned potential PET-MAD searched, at 0 K with static nuclei. One-shot HSE06 is HSE06's energy and levels on r²SCAN+rVV10's orbitals, without self-consistency. The crystals' ionisation energies in HSE06, one-shot or self-consistent, against 9 from photoemission on oxides and GaN: 7% off on average (our mark is 10%), and 3 are too large in size; the changes between them are 71% off (mark 50%), and 24 of 27 go the right way. This missed our marks. A search with twice the effort, from another seed, found a lower form, by over 0.02 J/m², in 3 of 34 films with an ending or moved ions that keep their phase. The largest gain was 0.09 J/m², or 8% of their mean surface energy. The records give the forms so found, but a film with no such start may have missed as much. One-shot gaps are wider than self-consistent ones by 10% in TiO2, 32% in CeO2, and within 5% of them in our other compounds that had both."], "members": [{"member": "2 layers", "note": "It narrowly fails our marks, and is counted as having left its phase, though it may only be a distorted form of that.", "r²SCAN+rVV10": 5.0, "one-shot HSE06": 6.35, "HSE06": 6.22}, {"member": "3 layers", "note": "A film that we count as having left this phase is 0.15 J/m² lower in r²SCAN+rVV10. Its faces have over 11 μC/cm² of uncancelled charge. Any faces with which it leaves its phase are passed over, so its faces needn't be those that it has at other thicknesses. The lowest form with which it passes our marks differs from those of the like films of HfO2 and Hf0.5Zr0.5O2.", "r²SCAN+rVV10": 4.7, "one-shot HSE06": 5.96, "HSE06": 5.86}, {"member": "5 layers", "note": "Its faces have over 11 μC/cm² of uncancelled charge.", "r²SCAN+rVV10": 3.81, "one-shot HSE06": 5.05}, {"member": "8 layers", "note": "A film that we count as having left this phase is 0.03 J/m² lower in r²SCAN+rVV10. Its faces have over 11 μC/cm² of uncancelled charge.", "r²SCAN+rVV10": 2.66, "one-shot HSE06": 3.91}], "agreement": {"margin": 0.05, "all methods": {"on_each_member's_sign": {"agree": 4, "disagree": 0}, "on_each_pair's_order": {"agree": 6, "disagree": 0}}, "one-shot HSE06 against r²SCAN+rVV10": {"on_each_member's_sign": {"agree": 4, "disagree": 0}, "on_each_pair's_order": {"agree": 6, "disagree": 0}, "mean_difference": 1.27, "mean_absolute_difference_as_percent_of_the_mean_size": 31.5, "mean_absolute_difference_in_changes_between_members_as_percent_of_their_mean_size": 4.3}, "HSE06 against r²SCAN+rVV10": {"on_each_member's_sign": {"agree": 2, "disagree": 0}, "on_each_pair's_order": {"agree": 1, "disagree": 0}, "mean_difference": 1.19, "mean_absolute_difference_as_percent_of_the_mean_size": 24.5, "mean_absolute_difference_in_changes_between_members_as_percent_of_their_mean_size": 20.0}}}, {"quantity": "the energy of the change from the bare film, against free HF and H2O at 0 K, in eV for each (O replaced by 2 F)", "methods_and_checks": ["Single points, in VASP unless another code is named, on r²SCAN+rVV10 structures that the learned potential PET-MAD searched, at 0 K with static nuclei. One-shot HSE06 is HSE06's energy and levels on r²SCAN+rVV10's orbitals, without self-consistency. It hasn't been checked against measurements. A search with twice the effort, from another seed, found a lower form, by over 0.02 J/m², in 3 of 34 films with an ending or moved ions that keep their phase. The largest gain was 0.09 J/m², or 8% of their mean surface energy. The records give the forms so found, but a film with no such start may have missed as much."], "members": [{"member": "2 layers", "note": "It narrowly fails our marks, and is counted as having left its phase, though it may only be a distorted form of that.", "r²SCAN+rVV10": -1.839, "r²SCAN": -1.766, "PBEsol": -1.554, "LDA": -1.846, "one-shot HSE06": -1.558, "HSE06": -1.563}, {"member": "3 layers", "note": "A film that we count as having left this phase is 0.15 J/m² lower in r²SCAN+rVV10. Its faces have over 11 μC/cm² of uncancelled charge. Any faces with which it leaves its phase are passed over, so its faces needn't be those that it has at other thicknesses. The lowest form with which it passes our marks differs from those of the like films of HfO2 and Hf0.5Zr0.5O2.", "r²SCAN+rVV10": -1.786, "r²SCAN": -1.712, "PBEsol": -1.501, "LDA": -1.8, "one-shot HSE06": -1.488, "HSE06": -1.494}, {"member": "5 layers", "note": "Its faces have over 11 μC/cm² of uncancelled charge.", "r²SCAN+rVV10": -1.881, "r²SCAN": -1.831, "PBEsol": -1.613, "LDA": -1.868, "one-shot HSE06": -1.652}, {"member": "8 layers", "note": "A film that we count as having left this phase is 0.03 J/m² lower in r²SCAN+rVV10. Its faces have over 11 μC/cm² of uncancelled charge.", "r²SCAN+rVV10": -1.881, "r²SCAN": -1.831, "PBEsol": -1.614, "LDA": -1.871, "one-shot HSE06": -1.651}], "agreement": {"margin": 0.03, "all methods": {"on_each_member's_sign": {"agree": 4, "disagree": 0}, "on_each_pair's_order": {"agree": 3, "disagree": 0, "too_close_to_tell": 3}}, "r²SCAN against r²SCAN+rVV10": {"on_each_member's_sign": {"agree": 4, "disagree": 0}, "on_each_pair's_order": {"agree": 5, "disagree": 0, "too_close_to_tell": 1}, "mean_difference": 0.0618, "mean_absolute_difference_as_percent_of_the_mean_size": 3.3, "mean_absolute_difference_in_changes_between_members_as_percent_of_their_mean_size": 29.1}, "PBEsol against r²SCAN+rVV10": {"on_each_member's_sign": {"agree": 4, "disagree": 0}, "on_each_pair's_order": {"agree": 5, "disagree": 0, "too_close_to_tell": 1}, "mean_difference": 0.276, "mean_absolute_difference_as_percent_of_the_mean_size": 15.0, "mean_absolute_difference_in_changes_between_members_as_percent_of_their_mean_size": 21.7}, "LDA against r²SCAN+rVV10": {"on_each_member's_sign": {"agree": 4, "disagree": 0}, "on_each_pair's_order": {"agree": 3, "disagree": 0, "too_close_to_tell": 3}, "mean_difference": 0.0005, "mean_absolute_difference_as_percent_of_the_mean_size": 0.6, "mean_absolute_difference_in_changes_between_members_as_percent_of_their_mean_size": 30.0}, "one-shot HSE06 against r²SCAN+rVV10": {"on_each_member's_sign": {"agree": 4, "disagree": 0}, "on_each_pair's_order": {"agree": 5, "disagree": 0, "too_close_to_tell": 1}, "mean_difference": 0.26, "mean_absolute_difference_as_percent_of_the_mean_size": 14.1, "mean_absolute_difference_in_changes_between_members_as_percent_of_their_mean_size": 78.9}, "HSE06 against r²SCAN+rVV10": {"on_each_member's_sign": {"agree": 2, "disagree": 0}, "on_each_pair's_order": {"agree": 1, "disagree": 0}, "mean_difference": 0.284, "mean_absolute_difference_as_percent_of_the_mean_size": 15.7, "mean_absolute_difference_in_changes_between_members_as_percent_of_their_mean_size": 30.2}}}, {"quantity": "the vacuum's level beside the polarisation's negative face, over that beside its positive one, in eV", "methods_and_checks": ["Single points, in VASP unless another code is named, on r²SCAN+rVV10 structures that the learned potential PET-MAD searched, at 0 K with static nuclei. One-shot HSE06 is HSE06's energy and levels on r²SCAN+rVV10's orbitals, without self-consistency. It hasn't been checked against measurements. A search with twice the effort, from another seed, found a lower form, by over 0.02 J/m², in 3 of 34 films with an ending or moved ions that keep their phase. The largest gain was 0.09 J/m², or 8% of their mean surface energy. The records give the forms so found, but a film with no such start may have missed as much."], "members": [{"member": "2 layers", "note": "It narrowly fails our marks, and is counted as having left its phase, though it may only be a distorted form of that.", "r²SCAN+rVV10": 0.12, "r²SCAN": 0.12, "PBEsol": 0.11, "LDA": 0.11}, {"member": "3 layers", "note": "A film that we count as having left this phase is 0.15 J/m² lower in r²SCAN+rVV10. Its faces have over 11 μC/cm² of uncancelled charge. Any faces with which it leaves its phase are passed over, so its faces needn't be those that it has at other thicknesses. The lowest form with which it passes our marks differs from those of the like films of HfO2 and Hf0.5Zr0.5O2.", "r²SCAN+rVV10": 0.51, "r²SCAN": 0.52, "PBEsol": 0.47, "LDA": 0.47}, {"member": "5 layers", "note": "Its faces have over 11 μC/cm² of uncancelled charge.", "r²SCAN+rVV10": 0.38, "r²SCAN": 0.38, "PBEsol": 0.34, "LDA": 0.35}, {"member": "8 layers", "note": "A film that we count as having left this phase is 0.03 J/m² lower in r²SCAN+rVV10. Its faces have over 11 μC/cm² of uncancelled charge.", "r²SCAN+rVV10": 1.53, "r²SCAN": 1.53, "PBEsol": 1.39, "LDA": 1.41}], "agreement": {"margin": 0.05, "all methods": {"on_each_member's_sign": {"agree": 4, "disagree": 0}, "on_each_pair's_order": {"agree": 6, "disagree": 0}}, "r²SCAN against r²SCAN+rVV10": {"on_each_member's_sign": {"agree": 4, "disagree": 0}, "on_each_pair's_order": {"agree": 6, "disagree": 0}, "mean_difference": 0.0025, "mean_absolute_difference_as_percent_of_the_mean_size": 0.4, "mean_absolute_difference_in_changes_between_members_as_percent_of_their_mean_size": 0.7}, "PBEsol against r²SCAN+rVV10": {"on_each_member's_sign": {"agree": 4, "disagree": 0}, "on_each_pair's_order": {"agree": 6, "disagree": 0}, "mean_difference": -0.0575, "mean_absolute_difference_as_percent_of_the_mean_size": 9.1, "mean_absolute_difference_in_changes_between_members_as_percent_of_their_mean_size": 8.9}, "LDA against r²SCAN+rVV10": {"on_each_member's_sign": {"agree": 4, "disagree": 0}, "on_each_pair's_order": {"agree": 6, "disagree": 0}, "mean_difference": -0.05, "mean_absolute_difference_as_percent_of_the_mean_size": 7.9, "mean_absolute_difference_in_changes_between_members_as_percent_of_their_mean_size": 7.8}}}, {"quantity": "the polar shift in the film's middle, as a percentage of the crystal's", "methods_and_checks": ["Single points, in VASP unless another code is named, on r²SCAN+rVV10 structures that the learned potential PET-MAD searched, at 0 K with static nuclei. One-shot HSE06 is HSE06's energy and levels on r²SCAN+rVV10's orbitals, without self-consistency. It hasn't been checked against measurements. A search with twice the effort, from another seed, found a lower form, by over 0.02 J/m², in 3 of 34 films with an ending or moved ions that keep their phase. The largest gain was 0.09 J/m², or 8% of their mean surface energy. The records give the forms so found, but a film with no such start may have missed as much."], "members": [{"member": "2 layers", "note": "It narrowly fails our marks, and is counted as having left its phase, though it may only be a distorted form of that."}, {"member": "3 layers", "note": "A film that we count as having left this phase is 0.15 J/m² lower in r²SCAN+rVV10. Its faces have over 11 μC/cm² of uncancelled charge. Any faces with which it leaves its phase are passed over, so its faces needn't be those that it has at other thicknesses. The lowest form with which it passes our marks differs from those of the like films of HfO2 and Hf0.5Zr0.5O2.", "r²SCAN+rVV10": 61.0}, {"member": "5 layers", "note": "Its faces have over 11 μC/cm² of uncancelled charge.", "r²SCAN+rVV10": 79.0}, {"member": "8 layers", "note": "A film that we count as having left this phase is 0.03 J/m² lower in r²SCAN+rVV10. Its faces have over 11 μC/cm² of uncancelled charge.", "r²SCAN+rVV10": 74.0}]}]}